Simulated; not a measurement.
{"formula": "Sr5Ge2Sb", "space_group": "I4/mcm", "property": "magnetic ground state among collinear orders", "method": {"name": "r²SCAN", "program": "dft", "known_error": "On insulators without a U in our tests, it told rightly whether a magnet has a net moment or is an antiferromagnet in 124 of 135, missed measured ordered moments by 0.4 μB on average, and gave an order to 9 of 22 that really have none. Its competing phases and elements may have used any of our builds. Put on one zero, their energies agreed within 0.13 meV per atom in nine of ten, but about one magnetic run in fifty ended in another state."}, "notes": ["The moments are spins alone, and a site's is that within a sphere whose radius is about 0.4 of its atom's shortest bond.", "A label such as Sr2 counts that element's sites, in the structure's order.", "The values leave out spin–orbit coupling."], "caution": "Some of these results are doubtful; see the notes after them.", "values": {"magnetic_order": "antiferromagnetic", "kind_of_order_is_decided_in_this_method": true, "net_moment_μB_per_formula_unit": 0.0, "site_moments_μB": {"Sr2": [0.04, -0.04, 0.03, -0.03], "Sb": [0.02, -0.02]}, "list_of_orders": [{"order": "the ground state's order (spins opposed in half of the Sr2–Sr2 pairs at 3.91 Å and half of the other Sr2–Sr2 pairs at 4.36 Å)", "energy_meV_per_magnetic_atom": -5.5}, {"order": "spins opposed in none of the Sr2–Sr2 pairs at 3.91 Å and all of the other Sr2–Sr2 pairs at 4.36 Å", "energy_meV_per_magnetic_atom": -5.3}, {"order": "spins opposed in all of the Sr2–Sr2 pairs at 3.91 Å and all of the other Sr2–Sr2 pairs at 4.36 Å", "energy_meV_per_magnetic_atom": -3.8}, {"order": "parallel spins", "energy_meV_per_magnetic_atom": 0}]}, "structure": {"cell": {"a": 8.32, "c": 15.572}, "sites": [["Sr", "4c", 0, 0, 0], ["Sr", "16l", 0.1697, 0.6697, 0.1401], ["Ge", "8h", 0.3844, 0.8844, 0], ["Sb", "4a", 0, 0, 0.25]], "relaxed_in": "r²SCAN", "starting_structure": "a calculated one from the Alexandria database"}, "ground_state": {"method": "r²SCAN", "program": "dft", "energy_above_hull_meV_per_atom": 0}, "notes_on_the_results": {"notes": ["By their coarse meshes of k-points, the list's energies can be several meV off.", "Spins are opposed in half of the Sr2–Sr2 pairs at 3.91 Å and in none at 3.99 Å. Each spin is spread over several atoms or lies between them. The spin density's absolute value adds up to 0.88 μB per formula unit, and the moments within atomic spheres, without their signs, to 0.18. The state that counts as parallel spins has a net moment of 0.99 μB per formula unit.", "This is the lowest state found from 14 collinear starts. The list's distances and energies, per magnetic atom, are from rougher runs with fewer k-points, on the structure relaxed from parallel spins. With the full k-points, and relaxed only where that promised a gain, this state lies 5.4 meV per magnetic atom below parallel spins. Relaxing this order promised next to no gain, so its structure is the one to which the parallel start relaxed. Most of the moment lies outside the spheres of the atoms that count as magnetic, so these energies aren't couplings between those atoms' spins. The list leaves out the starts that lost their opposed spins, or that were compared only on other k-points. In the list, the state at 0 is a metal. The atoms that count as magnetic here are 4/5 of the Sr."]}}